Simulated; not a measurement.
{"title": "Ordered monolayers of R–SH (R = 11-aminoundecyl) on bare monoclinic WO₃(001)", "method": "Plane-wave PAW DFT in VASP 6.6.1, at 0 K with no vibrations. rev-vdW-DF2 relaxed the structures, and r²SCAN+rVV10, optB88-vdW and BEEF-vdW are single points on those. The three vdW-DFs use VASP's recommended PAW datasets at 500 eV, and r²SCAN+rVV10 harder ones at 600 eV. The single points have real-space projectors, a dipole correction and on a metal a finer mesh of k-points than the relaxations. Smearing is Gaussian, of 0.15 eV on a metal and otherwise 0.03, and energies are extrapolated to none. At each density, rigid molecules with extended chains were packed from random starts, the learned potential PET-MAD-S with D3 relaxed and varied the best of those, and DFT relaxed the lowest few. The free molecule is the lowest of up to four conformers, with its chain extended. A second search on the potential began from the lowest arrangements of the heads and their protons that it had found with ethyl tails. Where a layer seemed to lie too high it had a further start, which was built from a like layer with another tail or on a like face, or came from a longer search on the potential.", "known_errors": "This kind of calculation missed our marks against measured monolayers, each of which was compared at its measured density, or else at the one with the lowest energy per molecule. For 33 layers the change of work function was off by 0.5 to 0.6 eV (69 to 87%, by the functional), mostly too negative, which is about as poor as guessing one value. Only 8 of those were measured from a clean face, and there rev-vdW-DF2 was off by 0.4 eV (56%). The tilts of 22 were off by 23° (109%), mostly too large. The thicknesses of 13 were off by 18%, and the densities of 18 by 19%, both mostly too small. The energies are unchecked. A second, harder search of 55 random layers found a packing over 0.1 eV lower for 3 of them, by up to 0.3 eV (16%). It moved their changes of work function, which depend strongly on the packing, by about 0.14 eV (12%) on average, and by up to 1.6 eV. Finer k-points moved 16 layers' energies by at most 0.02 eV (0.3% on average). The layer is a perfect crystal with at most three molecules in its cell, on a flat face. So small a cell can space the heads unevenly, which overstates a layer's crowding. A real layer has disordered chains, domains and pinholes, and may rebuild the face, as thiolates do on Cu, Ag and Au by binding adatoms. The search started from the stated form of the head, with acidic protons free to move, so another form may be lower. No barrier to forming the layer, or to its falling apart, was calculated. The energies leave out the entropy that a gas loses on binding, and any solvent, so they don't by themselves say which density forms. ", "face": {"name": "bare monoclinic WO₃(001)", "made": "The slab was cut from the bulk crystal, with 4 layers of octahedra, of which the lowest 2 are held. Half of the outer W keep their upright O. Its back is bare and relaxed. It keeps the lattice constants of r²SCAN+rVV10, and was relaxed again in each layer's own cell.", "caveat": "The crystal's relaxed lattice is up to 2.5% from the measured one (Acta Cryst. B 25, 1420), and the slab's W planes lie 3 to 4% further apart than in that relaxed crystal."}, "molecule": {"formula": "C₁₁H₂₅NS", "smiles": "SCCCCCCCCCCCN", "R": "11-aminoundecyl"}, "equation": "R–SH → RS* + H*", "notation": "* marks what is on the face, and a negative energy is downhill from the clean face and the gas. The H* is on one of the face's anions. A tilt is from the face's normal, and the thickness runs from the clean face's highest atom to each molecule's highest, both other than H, and is averaged over the cell's molecules. The change of work function is that of the vacuum level over the face, against that under the slab. It leaves out band bending.", "layers": [{"molecules_per_nm²": 3.69, "area_per_molecule_Å²": 27.1, "molecules_in_the_cell": 2, "k_points": "2×2", "energy_of_the_equation_per_molecule_eV": {"rev-vdW-DF2": -1.86, "r²SCAN+rVV10": -1.92, "optB88-vdW": -2.34, "BEEF-vdW": -1.33}, "energy_per_area_in_rev-vdW-DF2_eV_per_nm²": -6.9, "change_of_work_function_eV": {"rev-vdW-DF2": -2.48, "r²SCAN+rVV10": -2.51, "optB88-vdW": -2.47, "BEEF-vdW": -2.44}, "tilt_of_each_tail_degrees": [49, 49], "thickness_Å": 10.6, "gauche_bonds_within_the_cell's_tails": 0, "each_molecule's_bonds_to_the_face_Å": ["S–W 2.85", "S–W 2.88"], "packings_relaxed_with_the_potential": 430, "DFT's_other_packings_above_it_eV_per_molecule": [0.02, 0.05, 0.21], "doubts": ["Some of these results are doubtful; see the notes after them."], "notes_on_the_results": {"doubts": ["Protons moved as it relaxed. In each cell the molecules have given none to the face, where by the equation they give 2. The values are of the relaxed structure."]}}, {"molecules_per_nm²": 1.84, "area_per_molecule_Å²": 54.2, "molecules_in_the_cell": 1, "k_points": "2×2", "energy_of_the_equation_per_molecule_eV": {"rev-vdW-DF2": -1.79, "r²SCAN+rVV10": -1.89, "optB88-vdW": -2.24, "BEEF-vdW": -1.27}, "energy_per_area_in_rev-vdW-DF2_eV_per_nm²": -3.3, "change_of_work_function_eV": {"rev-vdW-DF2": -1.62, "r²SCAN+rVV10": -1.63, "optB88-vdW": -1.62, "BEEF-vdW": -1.59}, "tilt_of_each_tail_degrees": [71], "thickness_Å": 5.5, "gauche_bonds_within_the_cell's_tails": 0, "each_molecule's_bonds_to_the_face_Å": ["S–W 2.81"], "packings_relaxed_with_the_potential": 235, "DFT's_other_packings_above_it_eV_per_molecule": [0.03, 0.12], "doubts": ["Some of these results are doubtful; see the notes after them."], "notes_on_the_results": {"doubts": ["Protons moved as it relaxed. In each cell the molecules have given none to the face, where by the equation they give 1. The values are of the relaxed structure."]}}], "between_the_densities": {"molecules_per_nm²_with_the_lowest_energy_per_molecule": {"rev-vdW-DF2": 3.69, "r²SCAN+rVV10": 3.69, "optB88-vdW": 3.69, "BEEF-vdW": 3.69}, "one_density_is_within_0.05_eV_of_the_lowest_in_every_method": true, "energy_of_each_added_molecule_eV": {"from 1.84 to 3.69 per nm²": {"rev-vdW-DF2": -1.9, "r²SCAN+rVV10": -2.0, "optB88-vdW": -2.4, "BEEF-vdW": -1.4}}, "note": "An added molecule's energy is a small difference between two layers, which magnifies their errors several times."}, "structure_of_one_layer": {"molecules_per_nm²": 3.69, "cell_Å": [[5.187, 5.208, 0.0], [-5.229, 5.208, 0.0], [0.0, 0.0, 54.0]], "atoms_Å": ["O -0.80 6.32 1.00 held", "O -1.10 1.44 1.01 held", "O 2.88 4.85 2.70 held", "O -2.56 7.49 2.78 held", "O -4.86 5.13 2.78 held", "W 4.05 6.33 2.66 held", "W -1.08 6.26 2.66 held", "O -2.29 4.81 2.75 held", "O 0.05 7.77 3.19 held", "W -3.74 3.76 3.41 held", "W 1.56 3.66 3.41 held", "O 0.37 5.11 3.17 held", "O 2.63 7.51 3.17 held", "O 0.11 2.53 3.24 held", "O 4.07 5.95 4.96 held", "O -1.42 6.23 4.98 held", "O 1.92 3.69 5.10 held", "O -3.69 4.07 5.10 held", "O 0.40 7.39 6.67 held", "O -2.21 2.54 6.73 held", "O 0.05 4.71 6.72 held", "W -1.01 6.20 6.66 held", "W -1.07 1.10 6.66 held", "O 0.46 2.13 6.73 held", "O 2.63 5.15 7.22 held", "W 1.60 3.62 7.29 held", "W -3.71 3.69 7.29 held", "O -0.02 9.96 7.22 held", "O -2.19 7.70 7.23 held", "O -2.53 5.11 7.28 held", "O -0.68 6.24 8.86 held", "O -0.98 1.37 8.87 held", "O 1.51 8.46 9.00", "O 1.20 3.58 9.01", "O 3.13 4.65 10.56", "O -2.56 7.26 10.65", "O -4.63 5.13 10.65", "W 4.23 6.15 10.59", "W -1.03 6.19 10.59", "O -2.03 4.61 10.64", "O 0.02 7.75 11.12", "W 1.60 8.75 11.17", "W 1.58 3.60 11.17", "O 0.55 5.16 11.11", "O 2.68 7.22 11.12", "O 0.08 2.49 11.21", "O 4.23 5.76 12.77", "O -1.31 6.11 12.78", "O 1.99 3.60 12.89", "O -3.52 3.88 12.90", "O 0.61 7.17 14.55", "O -1.93 2.43 14.63", "O 0.13 4.57 14.64", "W -0.95 6.13 14.51", "W 4.34 6.06 14.51", "O 0.67 1.93 14.59", "O 2.75 5.10 15.08", "W 1.69 3.53 15.10", "W 1.72 8.67 15.11", "O 0.11 9.75 15.04", "O -1.97 7.66 15.02", "O -2.43 5.06 15.11", "O 1.75 8.35 16.81", "O 1.37 3.44 16.81", "S -0.53 6.29 17.32", "C -2.10 5.81 18.15", "C -1.83 4.89 19.35", "C -3.12 4.33 19.95", "C -2.85 3.33 21.07", "C -4.11 2.63 21.57", "C -3.84 1.65 22.72", "C -5.10 0.94 23.22", "C -4.83 -0.03 24.37", "C -6.09 -0.75 24.85", "C -5.83 -1.72 26.00", "C -7.09 -2.45 26.45", "N -6.79 -3.43 27.51", "H -2.75 5.32 17.42", "H -2.57 6.76 18.45", "H -1.20 4.04 19.02", "H -1.25 5.43 20.12", "H -3.76 5.15 20.32", "H -3.70 3.83 19.14", "H -2.13 2.56 20.72", "H -2.35 3.84 21.91", "H -4.85 3.39 21.91", "H -4.59 2.09 20.73", "H -3.37 2.20 23.56", "H -3.09 0.90 22.39", "H -5.56 0.38 22.38", "H -5.85 1.69 23.53", "H -4.07 -0.77 24.06", "H -4.39 0.53 25.22", "H -6.53 -1.31 24.00", "H -6.84 -0.00 25.17", "H -5.40 -1.16 26.86", "H -5.07 -2.47 25.71", "H -7.52 -3.00 25.60", "H -7.85 -1.69 26.75", "H -6.45 -2.95 28.34", "H -7.65 -3.92 27.79", "S -5.84 6.48 17.35", "C -7.35 5.85 18.19", "C -7.00 4.80 19.24", "C -8.28 4.26 19.90", "C -8.01 3.27 21.03", "C -9.29 2.62 21.56", "C -9.04 1.65 22.71", "C -10.30 0.95 23.21", "C -10.04 -0.02 24.36", "C -11.30 -0.74 24.84", "C -11.04 -1.71 25.99", "C -12.30 -2.44 26.44", "N -11.99 -3.43 27.49", "H -8.01 5.43 17.42", "H -7.85 6.72 18.63", "H -6.44 3.96 18.77", "H -6.33 5.24 20.00", "H -8.87 5.11 20.29", "H -8.90 3.77 19.13", "H -7.32 2.48 20.68", "H -7.48 3.78 21.86", "H -9.99 3.41 21.89", "H -9.79 2.09 20.73", "H -8.57 2.20 23.56", "H -8.29 0.89 22.40", "H -10.77 0.40 22.36", "H -11.05 1.70 23.52", "H -9.28 -0.77 24.05", "H -9.60 0.53 25.21", "H -11.75 -1.30 23.99", "H -12.05 0.00 25.16", "H -10.62 -1.15 26.85", "H -10.28 -2.46 25.70", "H -12.72 -3.00 25.58", "H -13.06 -1.70 26.74", "H -11.65 -2.95 28.33", "H -12.84 -3.92 27.77", "H -1.00 2.57 17.29", "H 0.08 5.08 17.43"]}, "run_times": ["rev-vdW-DF2 relaxation of a molecule in VASP, with the learned potential PET-MAD-S choosing the steps, 3 runs (38 atoms): 354 to 620 s each on 32 vCPUs (AMD EPYC, Intel Xeon).", "single points of a molecule in VASP, in rev-vdW-DF2, optB88-vdW, BEEF-vdW (38 atoms): 423 s on 32 vCPUs (AMD EPYC).", "single points of a molecule in VASP, in r²SCAN+rVV10 (38 atoms): 360 s on 32 vCPUs (AMD EPYC).", "search over packings with the learned potential PET-MAD-S and D3, 6 runs (82 to 140 atoms): 599 to 1,607 s each on 32 vCPUs (AMD EPYC, Intel Xeon).", "rev-vdW-DF2 relaxation in VASP, with the learned potential PET-MAD-S choosing the steps, 10 runs (64 to 140 atoms): 1,031 to 7,907 s each on 32 vCPUs (AMD EPYC, Intel Xeon).", "single points in VASP, in rev-vdW-DF2, optB88-vdW, BEEF-vdW, 3 runs (64 to 140 atoms): 659 to 714 s each on 32 vCPUs (AMD EPYC, Intel Xeon).", "single points in VASP, in r²SCAN+rVV10, 3 runs (64 to 140 atoms): 1,036 to 1,304 s each on 32 vCPUs (AMD EPYC, Intel Xeon).", "single points in VASP, in rev-vdW-DF2, with spin, 2 runs (102 to 140 atoms): 713 to 801 s each on 32 vCPUs (AMD EPYC, Intel Xeon).", "search over packings with the learned potential PET-MAD-S and D3, 6 runs (73 to 102 atoms): 320 to 913 s each on 16 vCPUs (AMD EPYC, Intel Xeon)."]}